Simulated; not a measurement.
{"formula": "Y5MgAu4", "space_group": "P4/mmm", "property": "orbital make-up of the electronic states", "method": {"name": "r²SCAN, with Löwdin's projections of the states", "program": "our DFT code", "known_error": "In our tests on 61 crystals, our DFT code and VASP agreed within 0.05 eV on a centre and 1 point on a share nine times in ten, but another choice of orbitals often changes a share by 10 to 60% of itself, and typically moves a centre by 0.1 eV, or by 0.3 for an early metal's d and 0.7 for a metal's p."}, "notes": ["Our DFT code projects the states on free atoms' orbitals, made orthogonal by Löwdin's method, and our own script averages over energy, so counts and shares are approximate.", "A shell's centre is the mean energy of the middle 80% of its filled states, over all its element's atoms, and its marks are the means around their 10% and 90% points. Its count includes its share of the bonds, so a formally empty shell has one too.", "Energies are from the Fermi level, and states are counted down to −12 eV, or −17 for Y 4d. A shell may have gaps between its marks, so its centre is a mean and needn't be a level. Weight in a distant band can pull a mark far out, and the centre too.", "Densities of states are of both spins, and are converged to about 5%, except beside narrow peaks and in dips. Those at the Fermi level are averaged over about 0.1 eV, so beside a steep edge they take in its tail.", "The rest of the states lies in shells that aren't named, such as most elements' outer s, or in no orbital, as between the atoms. Most metals' empty p shells aren't projected on, so their neighbours' counts and shares take in part of that weight.", "The d shell of Y is wide enough to take in part of the neighbours' states, so its weight in the filled states and at the Fermi level can be too high.", "These states are calculated without spin–orbit coupling, which would split Au 5d."], "values": {"filled_shells": {"Y 4d": {"electrons_per_atom": 2.2, "centre_eV": -2.28, "lower_mark_eV": -5.5, "upper_mark_eV": -0.3}, "Au 5d": {"electrons_per_atom": 9.6, "centre_eV": -5.05, "lower_mark_eV": -5.6, "upper_mark_eV": -4.2}}, "states_at_the_fermi_level_per_eV_per_atom": 0.62, "mean_states_per_eV_per_atom_in_ranges_from_the_fermi_level": {"−1.5 to 0 eV": 0.61, "−0.3 to 0 eV": 0.6, "0 to 0.3 eV": 0.66, "0 to 1.5 eV": 0.86}, "shares_at_the_fermi_level_percent": {"Y 4d": 64, "Au 5d": 6, "the rest": 30}, "states_at_the_fermi_level_per_eV_per_atom_of_its_element": {"Y 4d": 0.8, "Au 5d": 0.086}}, "structure": {"cell": {"a": 3.618, "c": 18.327}, "sites": [["Y", "1a", 0, 0, 0], ["Y", "2g", 0, 0, 0.1929], ["Y", "2g", 0, 0, 0.3844], ["Mg", "1d", 0.5, 0.5, 0.5], ["Au", "2h", 0.5, 0.5, 0.0968], ["Au", "2h", 0.5, 0.5, 0.2954]], "relaxed_in": "r²SCAN", "starting_structure": "a calculated one from the Alexandria database"}, "ground_state": {"method": "r²SCAN", "program": "our DFT code", "energy_above_hull_meV_per_atom": 62, "magnetic_order": "none"}, "notes_on_the_results": {"notes": ["Within 1.5 eV of the Fermi level the density of states, per eV and atom and averaged over about 0.1 eV, is highest (1.55) at +0.80 eV. It stays above half of that from +0.53 to +0.97 eV. Within 1.5 eV of the Fermi level it is lowest (0.40) at the lower end of that range."]}, "run_times": {"this_property": ["Our DFT code, r²SCAN single point with density of states (10 atoms, 300 k-points, 1,296-point k-mesh for the density of states): 22 s on 16 vCPUs (AMD EPYC)."]}}